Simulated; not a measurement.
{"formula": "MnFeGe", "space_group": "P-3m1", "property": "magnetocrystalline anisotropy and orbital moments", "method": {"name": "r²SCAN with spin–orbit coupling, in the projected form, by second variation, summed by tetrahedra", "program": "dft", "known_error": "On 20 ferromagnetic metals in our tests, given their measured structures and orders, it had the measured easy direction for 16 and the anisotropy constant within a factor of two for 10, but another order can reverse its sign. r²SCAN has no unique form for spins that can tilt. On 60 random magnets with small cells, in the DFT code but with smearing, older PAW data and coarser k-meshes, the spin–orbit part in its multicollinear form, which we trust less, differed from the projected form's by a median of 21%, and had the other sign for 6. In the projected form, second variation came within 10% of self-consistent runs for 56 of the 58 of those that had both."}, "notes": ["These values belong to the calculated collinear order, which may well not be the real one, and another order would have others.", "The remaining notes are on the crystal's structure and ground state.", "r²SCAN puts the magnetic metals Cr, Fe and Co too low in energy beside many of their compounds, so one that has been made can seem unstable, most of all where that element is among its competing phases.", "r²SCAN can give a metal moments that are too large, or that the real one lacks, and can choose the wrong order.", "r²SCAN's large moments on Mn made several metals' volumes over 5% too large in our tests."], "caution": "The crystal's structure or ground state is in some doubt; see the notes after the results.", "structure": {"cell": {"a": 4.133, "c": 5.323}, "sites": [["Mn", "1a", 0, 0, 0], ["Mn", "1b", 0, 0, 0.5], ["Fe", "2d", "1/3", "2/3", 0.2015], ["Ge", "2d", "1/3", "2/3", 0.7387]], "relaxed_in": "r²SCAN", "starting_structure": "a calculated one from the Open Quantum Materials Database"}, "values": {"anisotropy_constant_MJ_per_m3": -0.12, "anisotropy_energy_meV_per_magnetic_atom": -0.015, "easy_plane_at_right_angles_to": "c", "direction_is_clear_of_the_k_point_error": true, "field_that_turns_it_out_of_the_plane_T": 0.63, "spin_magnetisation_T": 0.5, "orbital_moments_μB": {"spins along c": {"Mn1": 0.018, "Mn2": 0.017, "Fe": 0.037}, "spins along a": {"Mn1": 0.015, "Mn2": 0.015, "Fe": 0.046}}}, "ground_state": {"method": "r²SCAN", "program": "dft", "energy_above_hull_meV_per_atom": 97, "magnetic_order": "ferrimagnetic"}, "notes_on_the_results": {"notes": ["In the calculated order, spins are parallel out to 2.62 Å, and opposed in all of the Mn1–Mn2 pairs at 2.66 Å and in all of the Fe–Mn2 pairs at 2.87 Å. An element's sites are numbered as they come in the structure. The real crystal's pattern can be another.", "Spin–orbit coupling is added to the collinear state by second variation. In r²SCAN the spin moments within atomic spheres are Mn1 3.22, Mn2 −3.75, Fe 1.99 μB. The magnetic atoms are taken to be those of Mn1, Mn2 and Fe.", "The spins lie in the plane at right angles to c. Along c they cost 0.0153 meV per magnetic atom more, so K = −0.124 MJ/m³, to within about 0.024 from the k-points and how they are summed.", "In meV per magnetic atom, the energy along a less that along c is made of +0.063 from spin–orbit coupling in second variation with smearing, +0.000 from removing the smearing and −0.078 from the dipolar fields between the atoms (without a sample's shape). Half the change in each element's spin–orbit energy is Mn +0.008, Fe +0.067, Ge −0.015. That splits what two elements cause together equally between them, and would add up to the first part if second order were exact.", "Orbital moments are means over a site's atoms, projected on orthogonalised (Löwdin) atomic orbitals, in second variation, and positive where parallel to the atom's spin.", "As a magnet it has no easy axis, and so no magnetic hardness.", "The dipolar part is summed over the spin density of the run without spin–orbit coupling. It leaves out each atom's field on itself, taking an atom to be all the points that lie nearest to it.", "In its projected form, r²SCAN sees the spin density only along the direction that is being tested, so a tilt of the spins away from that direction has no exchange field.", "The finest k-mesh has 3,888 points. The directions' energies are summed on it by tetrahedra, which have no smearing but converge more slowly with the k-mesh. The density, the spin and orbital moments and the elements' shares have a Gaussian smearing of 0.1 eV. The PAW data and the cutoff, of 561 eV, are the defaults of the DFT code.", "The anisotropy is for 0 K, and includes the dipolar energy. We haven't tested the orbital moments against measurements. The anisotropy belongs to the distorted crystal, and can be quite different in space group P6_3/mmc, with which the relaxation began.", "The remaining notes are on the crystal's structure and ground state.", "The crystal's relaxation began in space group P6_3/mmc with 6 atoms in the primitive cell, and didn't keep that symmetry.", "The crystal lies 97 meV per atom above another structure of this formula, one built by analogy with a form of MnNiGe, in space group Pnma.", "Against the structure on which the magnetic orders were first compared, the lowest one's relaxation strains the crystal by up to 1.3% and shifts atoms by up to 0.26 Å."]}, "run_times": {"this_property": ["r²SCAN single point (6 atoms, 486 k-points, spin-polarised): 9 s on 4 vCPUs (Intel Xeon).", "NumPy and SciPy, dipolar sum over the spin density: 2 s on 4 vCPUs (Intel Xeon).", "r²SCAN single point with force-theorem magnetic anisotropy, continued from the converged state (6 atoms, 486 k-points, 3,888-point k-mesh for the non-self-consistent bands, spin-polarised): 86 s on 4 vCPUs (Intel Xeon).", "Together these used 6.5 vCPU-minutes."]}}